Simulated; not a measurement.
{"formula": "CaPdSeO6", "space_group": "P312", "property": "Seebeck coefficient against doping and temperature", "of": {"carriers": "holes"}, "method": {"name": "Boltzmann equation at a constant relaxation time, on HSE06's bands with spin–orbit coupling, as our own script fitted them to its levels and r²SCAN's", "program": "The DFT code and BoltzTraP2 26.3.1", "known_error": "In our only tests with gaps over 1 eV in r²SCAN, on three oxides and TiCoSb, whose gaps reach 2.2 eV, it fell short of all 14 measured coefficients, typically by a third."}, "notes": ["BoltzTraP2 interpolated the bands from 65 k-points that symmetry leaves distinct, and misses further points near the edges by about 1 meV.", "Each mass is that of one parabolic band with as many holes and the same conductivity or Seebeck coefficient.", "The values without an axis are for grains of all orientations side by side.", "While one sign of carrier conducts, the coefficient depends on how the relaxation time changes with energy, and not on its length. The second set of values has scattering in proportion to the density of states, which in doped crystals missed measurements by more, nearly always falling short, and sometimes had the wrong sign.", "Doping only moves the Fermi level in the static crystal's bands, which is crude at 10²¹ per cm³. Phonon drag and polarons are left out, and whether the crystal can be so doped or so heated isn't calculated.", "The remaining notes are on the crystal's structure and ground state.", "In our tests on compounds of Rh, Ir, Pd, Pt or Au with oxygen or a halogen, the gap in r²SCAN was typically 30 to 50% narrower than HSE06's, which may itself be too wide."], "caution": "Some of these results are doubtful; see the notes after them.", "structure": {"cell": {"a": 4.998, "c": 5.026}, "sites": [["Ca", "1a", 0, 0, 0], ["Pd", "1d", "1/3", "2/3", 0.5], ["Se", "1f", "2/3", "1/3", 0.5], ["O", "6l", 0.3812, 0.0272, 0.7058]], "relaxed_in": "r²SCAN", "starting_structure": "a calculated one from the Alexandria database"}, "values": {"net_doping_per_cm3": [1e+18, 1e+19, 1e+20, 1e+21], "seebeck_coefficient_microvolt_per_K": {"300 K": [662, 465, 273, 125], "600 K": [781, 583, 387, 203], "900 K": [836, 638, 440, 247]}, "seebeck_coefficient_with_scattering_by_density_of_states_microvolt_per_K": {"300 K": [583, 385, 193, 39], "600 K": [690, 492, 295, 118], "900 K": [758, 560, 363, 176]}, "seebeck_coefficient_by_axis_microvolt_per_K": {"a": {"300 K": [659, 461, 269, 118], "600 K": [780, 582, 385, 204], "900 K": [839, 640, 443, 251]}, "c": {"300 K": [669, 472, 282, 137], "600 K": [784, 586, 389, 202], "900 K": [830, 632, 434, 239]}}, "conductivity_over_relaxation_time_1e18_per_ohm_m_s": {"300 K": [0.0077, 0.077, 0.76, 6.4], "600 K": [0.0057, 0.056, 0.56, 5.1], "900 K": [0.0044, 0.044, 0.44, 4.1]}, "conductivity_over_relaxation_time_by_axis_1e18_per_ohm_m_s": {"a": {"300 K": [0.0077, 0.076, 0.75, 6.1], "600 K": [0.0054, 0.054, 0.54, 4.8], "900 K": [0.0042, 0.042, 0.42, 4.0]}, "c": {"300 K": [0.0078, 0.078, 0.77, 7.0], "600 K": [0.0061, 0.061, 0.6, 5.6], "900 K": [0.0047, 0.047, 0.47, 4.4]}}, "fermi_level_below_the_valence_band_top_eV": {"300 K": [-0.13, -0.07, -0.01, 0.08], "600 K": [-0.34, -0.22, -0.1, 0.04], "900 K": [-0.57, -0.39, -0.21, -0.02]}, "conductivity_mass_in_electron_masses": {"300 K": [3.6, 3.7, 3.7, 4.4], "600 K": [5.0, 5.0, 5.0, 5.6], "900 K": [6.4, 6.4, 6.5, 6.9]}, "seebeck_mass_in_electron_masses": {"300 K": [3.7, 3.7, 3.8, 4.7], "600 K": [4.6, 4.7, 4.7, 4.9], "900 K": [4.7, 4.7, 4.7, 4.7]}, "highest_power_factor_over_relaxation_time_1e10_W_per_m_K2_s": {"300 K": 9.9, "600 K": 21, "900 K": 25}, "doping_at_that_power_factor_per_cm3": {"300 K": 1e+21, "600 K": 1e+21, "900 K": 1e+21}, "seebeck_coefficient_at_that_power_factor_microvolt_per_K": {"300 K": 125, "600 K": 203, "900 K": 247}, "gap_of_these_bands_eV": 3.41}, "ground_state": {"method": "r²SCAN", "program": "dft", "energy_above_hull_meV_per_atom": 60, "magnetic_order": "none"}, "notes_on_the_results": {"notes": ["The bands are r²SCAN's, corrected by a fit to HSE06's own levels at 44 k-points. Near the edges the fit misses a point that is left out of it by about 5 meV, on average.", "The bands have a gap of 3.41 eV, against a gap of 2.12 eV in r²SCAN with spin–orbit coupling.", "Within 0.3 eV of their top, the valence bands have maxima at a point near k = (0.33, 0.33, 0.06) (2 valleys, in one spin–orbit branch), at a point near k = (0.33, 0.33, 0.06) (2 valleys, in one spin–orbit branch, 0.07 eV lower), at a point near k = (0.33, 0.33, 0.28) (2 valleys, in one spin–orbit branch, 0.18 eV lower) and at a point near k = (0.33, 0.33, 0.25) (2 valleys, in one spin–orbit branch, 0.20 eV lower). Here k is in the reciprocal axes of the conventional cell. Valleys with a barrier of under 15 meV between them count as one. Where the coupling parts the spins, a valley that is named for a point may lie beside it.", "The highest power factor is sought among the dopings of 10¹⁷ to 10²¹ per cm³ that give the coefficient the carriers' own sign, and leave the Fermi level within 0.5 eV of the gap. At 300, 600 and 900 K it is still rising at one of those limits."]}, "run_times": {"this_property": ["r²SCAN+SOC single point with band energies, 2 runs (9 atoms, 96 k-points): 9 s (bands at 65 k-points) and 9 s (bands at 32 k-points) on 16 vCPUs (AMD EPYC).", "r²SCAN+SOC single point with band energies, 2 runs (9 atoms, 96 k-points): 29 s (bands at 12 k-points) and 35 s (bands at 13 k-points) on 4 vCPUs (Intel Xeon).", "Gaussian-process model of a hybrid's correction to the bands, 3 runs: 1 s each on 4 vCPUs (Intel Xeon), summing to 3 s.", "HSE06+SOC single point with band energies, 2 runs (9 atoms, 4×4×4 k-mesh, light settings): 85 s (bands at 18 k-points) and 87 s (bands at 13 k-points) on 16 vCPUs (AMD EPYC).", "BoltzTraP2, band interpolation and Boltzmann transport (9 atoms, 14 bands, 65 irreducible k-points): 8 s on 4 vCPUs (Intel Xeon).", "BoltzTraP2, band interpolation and search for valleys (9 atoms, 14 bands, 65 irreducible k-points): 2 s on 4 vCPUs (Intel Xeon).", "Together these used 56 vCPU-minutes."]}}